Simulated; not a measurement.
{"material": "A free film of polar orthorhombic (Pca2₁) ZrO2 with (111) faces, 3 layers of cations thick, at its crystal's own lattice, with 4 × (O replaced by 2 F) on each face of the cell", "series": ["A free film of polar orthorhombic (Pca2₁) ZrO2 with (111) faces, 3 layers of cations thick, at its crystal's own lattice, with both faces ended alike. What changes is the ending.", "A free film of polar orthorhombic (Pca2₁) ZrO2 with (111) faces, at its crystal's own lattice, with 4 × (O replaced by 2 F) on each face of the cell. What changes is the thickness.", "A free film of ZrO2 with faces that come from the fluorite cube's {111}, 3 layers of cations thick, at its crystal's own lattice, with 4 × (O replaced by 2 F) on each face of the cell. What changes is the phase and its face."], "method": "Plane-wave PAW DFT in VASP 6.6.1, with static nuclei and a 600 eV cutoff, on a neutral periodic film of Zr12O16F16 with 14 Å of vacuum and a dipole correction. It was cut from the crystal's r²SCAN+rVV10 structure (indexed on a cell of 5.273, 5.062 and 5.085 Å at 90.0°, 90.0° and 90.0°), with a face of 7.175 × 7.310 Å at 60.8°. Energies are on a 1×2 k-mesh that is shifted off Γ. Levels are on a 2×2 one with Γ, which can miss a band's edge, and so are HSE06's energies, as differences from r²SCAN+rVV10's. One-shot HSE06 is HSE06's energy and levels on r²SCAN+rVV10's orbitals, without self-consistency. There is no vibrational energy, substrate or electrode. The learned potential PET-MAD, with an electrostatic term of ours, relaxed 1762 arrangements of a face on 1 cut of the crystal, with the inside held, and then 43 whole films. It also relaxed 19 starts made from the forms that like films take at another thickness or strain, in a smaller cell or in a like compound. With steps from PET-MAD, r²SCAN+rVV10 relaxed 7 structures, and this is the lowest that keeps the phase. The others ended +0.09, +0.27, -0.28, -0.46, -0.63 and -0.83 eV from it. No larger cell was searched, and no other phase unless this film or a like one fell into it. Every atom was free, with no symmetry. The other functionals' values are single points on that structure and on its crystal's. By our own marks, a film keeps its phase if at most a twentieth of its middle layers' bonds break, as few are new, and as vectors they lie within 0.35 Å of the crystal's on average. A bond that moves by over 1.2 Å counts as broken.", "known_errors": ["We have no measured energy for this sort of ending.", "The crystals' ionisation energies in HSE06, one-shot or self-consistent, against 9 from photoemission on oxides and GaN: 7% off on average (our mark is 10%), and 3 are too large in size; the changes between them are 71% off (mark 50%), and 24 of 27 go the right way. This missed our marks.", "A search with twice the effort, from another seed, found a lower form, by over 0.02 J/m², in 3 of 34 films with an ending or moved ions that keep their phase. The largest gain was 0.09 J/m², or 8% of their mean surface energy.", "The records give the forms so found, but a film with no such start may have missed as much.", "In PBEsol, Quantum ESPRESSO's energies for each area differ from VASP's by 1.1% on average, in 82 of our bare films.", "On average over the 319 of our bare ZrO2 films that had both, one-shot HSE06 differs from self-consistent HSE06 by 0.2% in the energy for each area, +0.05 eV (+0.6%) in the ionisation energy and +0.12 eV (+2.4%) in the gap."], "doubts": ["Some of these results are doubtful; see the notes after them."], "thickness_at_the_crystal's_density_nm": 0.89, "r²SCAN+rVV10_phase": "Of the 53 bonds that its middle has as cut, it has broken 2, and it has made 1 new. As vectors they lie 0.33 Å from the crystal's. The coordination there is 6.4. So it keeps its phase. It is only metastable, as another film that was found lies 0.83 eV a cell (69 meV per cation) lower in r²SCAN+rVV10, at the same lattice. Of the 53 bonds that that one's middle has as cut, it has broken 5, and it has made 0 new. As vectors they lie 0.38 Å from the crystal's. The coordination there is 6.5. So it narrowly fails our marks, and is counted as having left its phase, though it may only be a distorted form of that. Of the compound's crystals that we calculated, each turned and strained to fit, the nearest to its middle is polar orthorhombic (Pca2₁), with the atoms a root-mean-square 0.18 Å off, and the next is monoclinic (P2₁/c), at 0.39 Å. That is no close fit.", "energies": {"about": "The film's energy over that of its crystal and the gases, for the area of its two faces, so it's their mean. The cell takes up 16 HF and gives off 8 H2O, as free molecules at 0 K.", "excess_energy_J_per_m2": {"r²SCAN+rVV10": -0.979, "r²SCAN": -1.106, "PBEsol": -0.869, "LDA": -1.06, "one-shot HSE06": -0.892, "HSE06": -0.901}, "the_compound's_usual_phase": "monoclinic (P2₁/c)", "the_film's_energy_over_that_phase's_crystal_and_the_gases_meV_per_cation": {"r²SCAN+rVV10": -431.5, "r²SCAN": -476.4, "PBEsol": -361.5, "LDA": -464.6, "one-shot HSE06": -362.0, "HSE06": -366.4}, "its_own_crystal's_part_of_that_meV_per_cation": {"r²SCAN+rVV10": 34.8, "r²SCAN": 50.0, "PBEsol": 52.3, "LDA": 40.1, "one-shot HSE06": 62.4, "HSE06": 62.7}, "coverage": "8.74 × (O replaced by 2 F) per nm²", "energy_of_the_change_from_the_bare_film_eV": {"for": "each (O replaced by 2 F)", "r²SCAN+rVV10": -1.786, "r²SCAN": -1.712, "PBEsol": -1.501, "LDA": -1.8, "one-shot HSE06": -1.488, "HSE06": -1.494, "methods_agree_on_the_sign": "yes"}}, "r²SCAN+rVV10_stress": {"about": "The film's stress beyond its crystal's, as the mean of its two faces. It's positive where a face would shrink, and x is along the cell's first axis.", "excess_stress_N_per_m": {"xx": -0.62, "yy": -0.23, "xy": -0.12}}, "r²SCAN+rVV10_polarisation": {"the_crystal's_bound_charge_by_formal_charges": "0.91 e on each face of the cell (32 μC/cm²), positive on the bottom", "cations'_mean_shift_against_the_anions_along_x_y_and_the_normal_A": {"in_the_crystal": [0.205, -0.115, -0.169], "in_the_film's_middle": [0.205, -0.026, -0.034]}, "about_that_shift": "The film's is the crystal's, plus the mean change in each middle cation's offset from the centre of the 8 anions that are its nearest in the unstrained crystal. ", "that_shift_in_the_middle_along_the_crystal's_as_percent_of_it": 61}, "levels_eV": {"the_top's_vacuum_over_the_bottom's": {"r²SCAN+rVV10": 0.51, "r²SCAN": 0.52, "PBEsol": 0.47, "LDA": 0.47, "HSE06": 0.58}, "about_the_edges": "Against the vacuum beside each face. The film's own edges are its last filled and first empty levels, wherever in the film they lie. The crystal's edges are those of the bulk, placed by the mean potential at the middle layers' cations, so they leave out surface states and confinement.", "the_film's_own_edges": {"r²SCAN+rVV10": {"top": {"ionisation_energy": 9.97, "electron_affinity": 5.27}, "bottom": {"ionisation_energy": 9.46, "electron_affinity": 4.76}, "gap": 4.7}, "one-shot HSE06": {"top": {"ionisation_energy": 10.73, "electron_affinity": 4.77}, "bottom": {"ionisation_energy": 10.21, "electron_affinity": 4.25}, "gap": 5.96}, "HSE06": {"top": {"ionisation_energy": 10.9, "electron_affinity": 5.04}, "bottom": {"ionisation_energy": 10.32, "electron_affinity": 4.46}, "gap": 5.86}}, "the_crystal's_edges": {"r²SCAN+rVV10": {"top": {"ionisation_energy": 9.79, "electron_affinity": 5.4}, "bottom": {"ionisation_energy": 9.27, "electron_affinity": 4.89}, "gap": 4.39}, "one-shot HSE06": {"top": {"ionisation_energy": 10.53, "electron_affinity": 4.93}, "bottom": {"ionisation_energy": 10.02, "electron_affinity": 4.42}, "gap": 5.6}, "HSE06": {"top": {"ionisation_energy": 10.72, "electron_affinity": 5.22}, "bottom": {"ionisation_energy": 10.14, "electron_affinity": 4.64}, "gap": 5.5}}, "change_in_the_crystal's_ionisation_energy_from_the_bare_film_as_the_faces'_mean": {"r²SCAN+rVV10": 2.22, "one-shot HSE06": 2.23, "HSE06": 2.41, "methods_agree_on_the_sign": "yes"}}, "r²SCAN+rVV10_structure": {"about": "Coordinations are Hoppe's effective ones, with their weighted bond lengths. An anion's charge is Bader's, with its hydrogens'. A face's anions are those down to 1.2 Å under its outer layer of cations.", "space_group_within_0.05_A": "P1", "its_cut_leaves_two_like_faces": false, "the_crystal": {"coordination": 6.8, "bond_A": 2.148, "bader_charge_e": 2.68, "anions": ["4 O on 3 cations at 2.12 Å, -1.33 e", "4 O on 4 cations at 2.19 Å, -1.35 e"]}, "layers_of_cations_from_the_top": {"coordination": [6.4, 6.4, 6.4], "bond_A": [2.103, 2.138, 2.104], "bader_charge_e": [2.75, 2.69, 2.74]}, "spacings_between_them_A": [3.102, 3.2], "their_changes_from_the_crystal's_percent": [4.6, 7.9], "each_face's_anions_and_any_foreign_ones_inside": {"top": ["3 F on 1 cation at 1.88 Å, -0.64 e", "3 F on 2 cations at 2.18 Å, -0.75 e", "2 F on 3 cations at 2.21 Å, -0.78 e", "1 O on 3 cations at 2.04 Å, -1.25 e", "3 O on 4 cations at 2.23 Å, -1.35 e"], "bottom": ["2 F on 1 cation at 1.88 Å, -0.65 e", "3 F on 2 cations at 2.17 Å, -0.75 e", "2 F on 3 cations at 2.29 Å, -0.80 e", "2 O on 3 cations at 2.07 Å, -1.26 e", "2 O on 4 cations at 2.21 Å, -1.34 e"], "inside": ["1 F on 2 cations at 2.18 Å, -0.81 e"]}, "cell_A": [[7.175, 0.0, 0.0], [3.572, 6.378, 0.0], [0.0, 0.0, 25.0]], "fractional_positions": {"F": "0.2592 0.9494 0.7197; 0.6705 0.9180 0.6895; 0.3759 0.3459 0.6889; 0.8210 0.1867 0.6776; 0.5868 0.6200 0.6726; 0.1172 0.2483 0.6445; 0.5838 0.2294 0.6043; 0.4839 0.9448 0.6019; 0.8951 0.0119 0.4317; 0.3280 0.7131 0.4208; 0.7570 0.3982 0.4004; 0.0870 0.0455 0.3513; 0.4518 0.7148 0.3322; 0.9069 0.5052 0.3279; 0.6847 0.2799 0.3096; 0.1220 0.7205 0.2803", "O": "0.1005 0.7366 0.6551; 0.8980 0.5978 0.5956; 0.9943 0.0433 0.5926; 0.4288 0.5963 0.5893; 0.2518 0.3221 0.5453; 0.7806 0.3760 0.5338; 0.7422 0.9581 0.5310; 0.2968 0.9171 0.5161; 0.1242 0.7021 0.5097; 0.6449 0.7090 0.4703; 0.0873 0.2520 0.4635; 0.5035 0.3181 0.4612; 0.9838 0.5985 0.4168; 0.4411 0.0450 0.4065; 0.3077 0.4016 0.3558; 0.7804 0.8999 0.3499", "Zr": "0.2723 0.8893 0.6470; 0.7990 0.9104 0.6227; 0.2468 0.4479 0.6213; 0.7695 0.3925 0.6184; 0.9803 0.0458 0.5102; 0.4512 0.5863 0.5038; 0.9586 0.5488 0.5032; 0.4507 0.0794 0.4959; 0.6561 0.7308 0.3845; 0.1172 0.2901 0.3844; 0.6189 0.2061 0.3772; 0.1196 0.7317 0.3549"}}, "notes_on_the_results": {"doubts": ["By formal charges, the crystal's polarisation and any moved ions leave over 11 μC/cm² on each face. So its energy and stress include those of the field and the changed polarisation throughout it, and aren't its faces' own.", "Any faces with which it leaves its phase are passed over, so its faces needn't be those that it has at other thicknesses.", "The lowest form with which it passes our marks differs from those of the like films of HfO2 and Hf0.5Zr0.5O2.", "No barrier towards the lower film was calculated, so this one may only rest on a shoulder on the way there."]}, "run_times": ["a crystal's r²SCAN+rVV10 relaxation in VASP, with steps from PET-MAD, 10 runs (12 to 24 atoms): 274 to 1,537 s each on 16 vCPUs (AMD EPYC, Intel Xeon).", "a search of the faces with the learned potential PET-MAD, 5 runs (36 to 44 atoms): 276 to 1,221 s each on 16 vCPUs (AMD EPYC, Intel Xeon).", "a film's r²SCAN+rVV10 relaxation in VASP, with steps from PET-MAD, 10 runs (36 to 44 atoms): 544 to 1,111 s each on 16 vCPUs (AMD EPYC, Intel Xeon).", "relaxations with the learned potential PET-MAD, 6 runs (36 to 44 atoms): 23 to 77 s each on 8 vCPUs (AMD EPYC, Intel Xeon).", "a film's single points in VASP, in r²SCAN+rVV10, r²SCAN, PBEsol and the LDA, with Bader's charges by critic2, 2 runs (36 to 44 atoms): 679 to 937 s each on 16 vCPUs (AMD EPYC).", "a film's one-shot HSE06 single point in VASP, after one in r²SCAN+rVV10, 2 runs (36 to 44 atoms): 523 to 942 s each on 16 vCPUs (AMD EPYC, Intel Xeon).", "a film's HSE06 single point in VASP, after one in r²SCAN+rVV10, 2 runs (36 to 44 atoms): 2,618 to 6,131 s each on 32 vCPUs (AMD EPYC).", "a crystal's single points in VASP, in r²SCAN+rVV10, r²SCAN, PBEsol and the LDA, with Bader's charges by critic2 (12 atoms): 209 s on 8 vCPUs (Intel Xeon).", "a crystal's one-shot HSE06 single point in VASP, after one in r²SCAN+rVV10, 3 runs (12 atoms): 171 to 297 s each on 8 vCPUs (AMD EPYC).", "a crystal's HSE06 single point in VASP, after one in r²SCAN+rVV10, 3 runs (12 atoms): 880 to 1,197 s each on 32 vCPUs (AMD EPYC, Intel Xeon).", "a crystal's single points in VASP, in r²SCAN+rVV10, r²SCAN, PBEsol and the LDA, with Bader's charges by critic2, 2 runs (12 atoms): 179 to 240 s each on 16 vCPUs (AMD EPYC).", "a crystal's r²SCAN+rVV10 relaxation in VASP, with steps from PET-MAD, 2 runs (12 atoms): 330 to 446 s each on 8 vCPUs (Intel Xeon).", "a molecule's r²SCAN+rVV10 relaxation in VASP, and its single points in the other functionals, 2 runs (2 to 3 atoms): 457 to 496 s each on 16 vCPUs (AMD EPYC)."]}